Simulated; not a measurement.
{"formula": "V2Te2O9", "space_group": "P2_1/c", "property": "point defect", "of": {"defect": "O vacancy", "site": ["O", "4e", 0.1906, 0.6417, 0.9498]}, "method": {"name": "DD-RSH-CAM supercell at one k-point, with the atoms held where r²SCAN left them after a search in PBEsol, and corrected for its size", "program": "VASP 6.6.1, with our DFT code for the band gap and the permittivities, and pydefect 0.10.1 for the correction", "known_error": "Seven anion vacancies' levels were 0.2 eV from measured ones on average."}, "notes": ["VASP then ran DD-RSH-CAM on three of the defect's structures and on the perfect cell, with the atoms held. Those are the states that were stable in r²SCAN or might become so, and the hybrid hasn't tested any other charge. The valence-band top is the perfect cell's highest level, moved by r²SCAN's step from its k-point to the true top, and the gap of 4.3 eV is DD-RSH-CAM's by our DFT code. These values leave out spin–orbit coupling, which hardly changes the ground state's gap. DD-RSH-CAM's share of exact exchange falls from 100% at short range to 20% at long range, which is the inverse of the crystal's electronic permittivity, and is half way between at 0.4 Å. Where a band edge is made of d levels whose shell isn't full, DD-RSH-CAM's gap can be far too wide: by 1 to 3 eV in the monoxides from MnO to NiO (Liu et al., 2020, J. Phys.: Condens. Matter 32, 015502). In our tests it is 0.7 eV too wide in TiO₂, whose shell is empty, and in LiCoO₂, whose cobalt has no moment, it is 6.5 eV where HSE06 gives 4.2.", "The remaining notes are on the crystal's structure and ground state.", "In our tests on thirteen oxides of pentavalent V, the gap in r²SCAN was from 13% narrower than the measured one to 30% wider, and more often wider."], "caution": "Some of these results are doubtful; see the notes after them.", "values": {"stable_charges": null, "transition_levels": null}, "structure": {"cell": {"a": 7.23, "b": 9.583, "c": 10.112, "beta": 93.96}, "sites": [["V", "4e", -0.0012, 0.249, 0.0397], ["V", "4e", 0.2915, 0.537, 0.2645], ["Te", "4e", 0.1377, 0.0205, 0.2881], ["Te", "4e", 0.4565, 0.2207, 0.5623], ["O", "4e", 0.0727, 0.6378, 0.57], ["O", "4e", 0.0611, 0.6394, 0.3058], ["O", "4e", 0.0951, 0.0601, 0.6739], ["O", "4e", 0.1695, 0.1512, 0.4292], ["O", "4e", 0.1906, 0.6417, 0.9498], ["O", "4e", 0.2435, 0.1963, 0.125], ["O", "4e", 0.3472, 0.0422, 0.8983], ["O", "4e", 0.4081, 0.7024, 0.2802], ["O", "4e", 0.4452, 0.0418, 0.6433]], "relaxed_in": "r²SCAN", "starting_structure": "a measured one from the Crystallography Open Database"}, "ground_state": {"method": "r²SCAN", "program": "our DFT code", "energy_above_hull_meV_per_atom": 0, "magnetic_order": "none"}, "notes_on_the_results": {"notes": ["Charges from +2 to 0 were calculated, in a supercell of 104 atoms whose images lie 12.0 Å apart. There, at one mean-value k-point, away from Γ, VASP relaxed six defect structures with PBEsol, and then, with r²SCAN, the best at each charge that the defect held. A relaxation stops, often at its first step in the second functional, once it is predicted to gain under 4 meV more in the first or 8 meV in the second, and that gain is counted. One that runs out of steps may have up to 50 meV left. The size correction (after Kumagai and Oba) uses a static permittivity of 14 to 22 by axis. Of three sites it is on the one that is lowest at a charge of +2, by 0.05 and 0.15 eV in PBEsol. Its other charges were started only there, and on another site its levels may differ. Of the nine sites that O has, only three were calculated.", "Its levels in DD-RSH-CAM aren't settled, since not every run finished soundly.", "Counting from the valence-band top, the study from r²SCAN's energies, in HSE06's gap of 3.2 eV, has (+2/+1) at 2.10 eV; (+1/0) not settled. That puts (+2/+1) 1.13 eV below HSE06's conduction-band bottom.", "These further numbers aren't settled. By DD-RSH-CAM's own states, at +2 and +1, (+2/+1) lies 1.53 eV above the valence-band top."]}, "run_times": {"this_property": ["Our DFT code, r²SCAN DFPT permittivity and Born charges with their ground state (52 atoms, 24 k-points, further k-points of its own for the field's response): 52 s on 16 vCPUs (AMD EPYC).", "Our DFT code, RPA@r²SCAN dielectric matrix at one q-point with its ground state (52 atoms, 2 k-points, 2,915 empty bands, 100 eV screening cutoff): 3.8 min on 16 vCPUs (AMD EPYC).", "Our DFT code, DD-RSH-CAM single point (52 atoms, 16 k-points): 6.9 min on 32 vCPUs (AMD EPYC).", "Our DFT code, DD-RSH-CAM's screened stand-in single point with band energies (52 atoms, 16 k-points, bands at 3 k-points): 7.7 min on 32 vCPUs (AMD EPYC).", "Our DFT code, r²SCAN single point (52 atoms, 16 k-points): 13 s on 16 vCPUs (AMD EPYC).", "Our DFT code, HSE06 single point with band energies (52 atoms, 16 k-points, bands at 3 k-points): 6.9 min on 32 vCPUs (AMD EPYC).", "Our DFT code, r²SCAN single point with band energies (52 atoms, 36 k-points, bands at 4 k-points): 22 s on 16 vCPUs (AMD EPYC).", "Our DFT code, r²SCAN DFPT Γ-point phonons, permittivity and Born charges with their ground state (52 atoms, 24 k-points, further k-points of its own for the field's response): 5.8 min on 16 vCPUs (AMD EPYC).", "pydefect, finite-size charge corrections, 9 runs: 2 to 3 s each on 4 vCPUs (AMD EPYC), summing to 22 s.", "Its runs, timed or not, include those on the perfect crystal, and the semilocal search for the defect's structures."]}}